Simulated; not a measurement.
{"property": "binding of a point defect to a dislocation", "host": "CdTe", "host_structure": "zinc-blende", "dislocation": "Frank partial of interstitial type", "burgers_vector": "1/3⟨111⟩, 3.79 Å long", "line": "⟨110⟩", "fault_plane": "{111}", "core": "Te core", "form": "a bonding that the learned potential proposed", "defect": "O in place of Te", "series": ["Substitutes for Te, and its vacancy, at the Frank partial of interstitial type (Te core) in CdTe, by defect", "O in place of Te at the dislocations of CdTe, by dislocation"], "definition": "The defect's energy in the perfect crystal less that at its best place found at the core, each over the same cell without it, so that a positive value means attraction. The defect is defined by the atoms added and removed, and may take any shape. The main value has the Fermi level at the middle of each method's own gap, and on each side the charge that HSE06 makes stable there, among those found. The cores' own bands keep their filling.", "cell": "A periodic cell of 624 atoms, 18.5 Å long along the line, has two straight dislocations of opposite sign, joined by a ribbon of extrinsic stacking fault. Each lies 24 Å from the nearest other, and the cell was strained to cancel its mean stress, except along the line. The two cores are chemically unlike, and can carry opposite charges, which shifts each one's electrostatic potential. One dislocation takes the defect.", "method": "Plane-wave PAW DFT in our DFT code, at 0 K, with no vibrations or spin–orbit coupling. Every run has a cutoff of 330 eV (the middle of its fade, and below the program's default for many elements), with our DFT code's larger frozen core for Cd and Te, and Gaussian smearing of 0.01 eV. r²SCAN relaxed the structures, at its own lattice. The values in HSE06 and a dielectric-dependent r²SCAN hybrid (13.3% exact exchange, which is 1/ε∞ in r²SCAN) are single points on those. Each supercell's energy follows our DFT code's search for lower electronic states, magnetic ones included. The reference is a perfect supercell of 576 atoms with the same length along the line. Forces are under 0.02 eV/Å, at the k-point (¼, ¼, ¼). Charged cells have Kumagai and Oba's correction, with r²SCAN's static permittivity (a mean of 10.7), and the two cells are aligned by the potential at the atoms farthest from the cores. A charge counts only where our own test finds its carriers bound to the defect, and not spread through the cell or along a core. A carrier that only a hybrid's own relaxation would trap is missed.", "search": "At the core the learned potential PET-MAD made 68 relaxations, from unlike sites and from random leaps. At each charge of the main search another learned potential relaxed 48 starts. DFT relaxed 19 structures: the lowest of those and some sites picked for their strain or bonding, and at other charges its own lowest and some with a bond opened. The perfect crystal was searched likewise, with 10 in DFT.", "known_errors": "This kind of calculation missed its small check against measurements. In Si, r²SCAN binds neutral O 44% and neutral B 90% more strongly than measured, and neutral Au 53% more weakly, though measurements average over sites. A weaker check of sites, mostly against images of nitride alloys, passed with 9 of 10: in eight cases in GaN, AlN and diamond (four from one experiment) r²SCAN puts the solute on the observed side of the core, as its size alone would, and in GaN it picks the dislocation that gathers more Al, but not the one that gathers more Mg. Binding energies in other hosts, and the charge levels, are unchecked. In 15 repeats, a cell with 1.8 times the atoms changed r²SCAN's binding by 0.025 eV (3%) on average, and by up to 0.08 eV (20%) for a charged dopant in GaAs. In 5, a longer line changed it by 0.016 eV (1%) on average. In 29 random cases, two searches from different seeds, one twice as wide and neither with exchanges of atoms, gave main values within 0.05 eV in 25. For a vacancy and an interstitial in SiC they differed by 0.6 and 0.7 eV (19 and 66%). In 6 cases the energy at some charge differed by over 0.1 eV, so the other charges and the levels are less sure. On 67 bindings in 14 semiconductors, r²SCAN in VASP differed by 0.024 eV (2%) on average, and at most by 0.18 eV (43%), for Cu in InP. That leaves out five in which VASP ended in another spin state, and those in which it gave no value. In 58 tests of r²SCAN, PBEsol and RPBE on small cells, these settings gave forces within 0.5% of those at 600 eV with the default cores.", "doubts": ["Some of these results are doubtful; see the notes after them."], "charge": {"at_the_core": 0, "in_the_perfect_crystal": 0}, "binding_energy_eV": {"r²SCAN": 1.18, "HSE06": 1.34, "dielectric-dependent r²SCAN hybrid": 1.31}, "agreement": "All find attraction. They span 0.16 eV, or 13% of their mean size.", "by_charge": {"+2": {"r²SCAN at the core": "leaves holes in a band", "r²SCAN in the perfect crystal": "leaves holes in a band"}, "0": {"r²SCAN at the core": "1 Te + 2 Cd at 1.93–2.33 Å, 0.0 μB", "r²SCAN in the perfect crystal": "4 Cd at 2.28 Å, 0.0 μB", "binding_eV": {"r²SCAN": 1.18, "HSE06": 1.34}}, "−1": {"r²SCAN at the core": "3 Cd at 2.08–2.12 Å, 1.0 μB, but not stable while the clean core is neutral, so the core itself may hold these carriers", "r²SCAN in the perfect crystal": "4 Cd at 2.25–2.26 Å, 1.0 μB, and metastable, as freeing carriers to a band gains 0.24 eV"}, "−2": {"r²SCAN at the core": "3 Cd at 2.07–2.11 Å, 0.0 μB, but not stable while the clean core is neutral, so the core itself may hold these carriers", "r²SCAN in the perfect crystal": "4 Cd at 2.24 Å, 0.0 μB, and metastable, as freeing carriers to a band gains 0.61 eV"}}, "charge_levels": {"about": "Transitions between the charges that count, in eV above the perfect crystal's valence edge, so with no shallow, hydrogen-like ones. HSE06 has only the charges that r²SCAN makes stable, or nearly so, in or near its gap, at the core or in the crystal. The core's are given only within the window in which the clean core stays neutral, as judged by the clean array's bands and by opening or forming a bond to trap two carriers, with like trials of one.", "r²SCAN": {"crystal's_gap": 1.17, "in_the_perfect_crystal": "none found", "window": [0.27, 1.13], "at_the_core": "none found", "binding_eV_with_the_Fermi_level_at_the_window's_ends": [1.18, 1.18]}, "HSE06": {"crystal's_gap": 1.52, "in_the_perfect_crystal": "none found", "window": [0.33, 1.44], "at_the_core": "none found", "binding_eV_with_the_Fermi_level_at_the_window's_ends": [1.34, 1.34]}}, "by_place": {"about": "r²SCAN's binding at each unlike place that it relaxed, with the charge 0 there and in the perfect crystal. ", "columns": ["x from the core's middle (Å)", "y", "the clean site's volume (% over the crystal's)", "nearest atoms", "binding (eV)"], "rows": [[-1.5, 0.7, 7.3, "1 Te + 2 Cd at 1.93–2.33 Å", 1.18], [-4.8, 0.7, -6.2, "4 Cd at 2.22–2.27 Å", 0.81], [-2.3, -3.0, 6.3, "3 Cd at 2.08–2.13 Å", 0.76], [0.6, 3.5, 1.7, "1 Te + 2 Cd at 1.97–2.32 Å", 0.38], [2.4, -2.4, 11.9, "3 Cd at 2.08–2.19 Å", 0.25], [0.5, 4.2, 20.8, "3 Cd at 2.13–2.17 Å", 0.22], [-11.1, -10.8, 0.1, "4 Cd at 2.28 Å", 0.01, "between the dislocations"], [-0.6, 2.1, 20.7, "2 Te at 2.01–2.03 Å", -0.07]]}, "structures_in_r²SCAN": {"about": "Of the main states. Atoms are given in Å from the guest, with z along the line, and at the core y normal to {111}. The crystal's nearest neighbours are 2.84 Å apart. A Löwdin charge depends on its basis, and suits only a comparison of the two places.", "clean_core": {"period_ang": 9.27, "in_9.27_ang_of_line": {"rings_of_3_4_5_or_7_atoms": {"4": 1, "5": 2, "7": 1}, "atoms_without_their_four_usual_neighbours": {"Cd bonded to 3 Te": 1, "Te bonded to 1 Cd and 2 Te": 1, "Te bonded to 2 Cd and 1 Te": 1, "Te bonded to 3 Cd": 3, "Te bonded to 3 Cd and 1 Te": 1}}, "shortest_and_longest_bonds_ang": {"Cd–Te": [2.69, 3.06], "Te–Te": [2.75, 2.81]}, "least_and_greatest_bond_angle_deg": [78, 152]}, "at_the_core": {"ang_from_the_core's_middle": 1.6, "side": "the extra half-plane's (compressed)", "clean_site's_Voronoi_volume_percent_over_the_crystal's": 7.3, "clean_site's_neighbours": {"Cd": 2, "Te": 1}, "electron's_potential_energy_at_the_clean_site_over_the_far_atoms'_eV": -0.38, "nearest_atoms": "1 Te + 2 Cd at 1.93–2.33 Å", "ang_off_its_site": 0.87, "host_atoms_that_moved_over_0.3_bonds": 0, "Lowdin_charge_e": -0.98, "moment_added_to_the_cell_muB": 0.0, "atoms": ["O 0.00 0.00 0.00", "Te 0.71 0.32 1.77", "Cd -1.95 0.77 -0.83", "Cd 0.37 -2.26 -0.45", "Te 1.80 2.92 1.45", "Te -3.49 -0.13 1.32", "Te -0.34 -3.15 2.06", "Cd -1.86 0.92 3.29", "Te 3.36 -2.32 -0.80", "Cd 0.70 3.95 -1.10", "Te -2.08 3.56 -0.88", "Te -0.24 -3.10 -3.03", "Te 1.77 2.46 -3.21", "Cd -3.05 -2.92 1.49", "Te -2.93 0.08 -3.39", "Cd 2.55 -2.38 -3.42"]}, "in_the_perfect_crystal": {"nearest_atoms": "4 Cd at 2.28 Å", "ang_off_its_site": 0.0, "host_atoms_that_moved_over_0.3_bonds": 0, "Lowdin_charge_e": -1.21, "moment_added_to_the_cell_muB": 0.0, "relaxation_volume_from_the_cell's_pressure_ang3": -53.8, "atoms": ["O 0.00 0.00 0.00", "Cd 0.00 -2.28 0.00", "Cd 2.15 0.76 0.00", "Cd -1.07 0.76 -1.87", "Cd -1.07 0.75 1.87", "Te -1.29 3.62 2.24", "Te 1.27 -3.64 -2.22", "Te -1.29 3.62 -2.24", "Te -3.84 0.01 2.24", "Te -3.84 0.01 -2.24", "Te 3.86 0.01 -2.22", "Te 1.28 -3.64 2.22", "Te 3.86 0.01 2.22", "Te 2.59 3.63 0.00", "Te -2.56 -3.65 0.00", "Te -0.02 0.01 -4.48", "Te -0.02 0.01 4.48"]}}, "notes_on_the_results": {"doubts": ["With the guest replaced by Te again, the dislocation relaxed up to 0.31 eV below the clean cell in r²SCAN. In every method such a fall is taken off the binding of each state whose core has changed in that way, which the main one's hasn't. A state that is only about halfway there is unsure by the whole fall, and a level includes any difference between its two charges' falls."]}, "run_times": ["r²SCAN relaxation of the host alone in the dipole's cell, with a search for lower electronic states, in our DFT code (624 atoms): 90 s on one H100.", "a search of a defect's sites and shapes, with the learned potential PET-MAD, 2 runs (576 to 624 atoms): 151 to 460 s each on 16 vCPUs (AMD EPYC 9755, Intel Xeon).", "r²SCAN relaxation of the defect in the dipole's cell, with a search for lower electronic states, in our DFT code, 19 runs (624 atoms): 86 to 653 s each on one H100.", "relaxations with a learned potential, and not DFT, 8 runs (576 to 624 atoms): 5 to 13 s each on one shared H100.", "r²SCAN relaxation of the host after the guest has left, in the dipole's cell, with a search for lower electronic states, in our DFT code, 6 runs (624 atoms): 100 to 153 s each on one H100.", "HSE06 single point of the defect in the dipole's cell, with a search for lower electronic states, in our DFT code, 2 runs (624 atoms): 229 to 237 s each on one H100.", "HSE06 single point of the host alone in the dipole's cell, with a search for lower electronic states, in our DFT code (624 atoms): 216 s on one H100.", "r²SCAN relaxation of carriers that the clean core traps, in the dipole's cell, with a search for lower electronic states, in our DFT code, 10 runs (624 atoms): 137 to 560 s each on one H100.", "HSE06 single point of carriers that the clean core traps, in the dipole's cell, with a search for lower electronic states, in our DFT code, 3 runs (624 atoms): 194 to 217 s each on one H100.", "dielectric-dependent r²SCAN hybrid single point of the defect in the dipole's cell, with a search for lower electronic states, in our DFT code (624 atoms): 321 s on one H100.", "dielectric-dependent r²SCAN hybrid single point of the host alone in the dipole's cell, with a search for lower electronic states, in our DFT code (624 atoms): 301 s on one H100.", "r²SCAN relaxation of the host alone in the perfect supercell, with a search for lower electronic states, in our DFT code (576 atoms): 61 s on one H100.", "r²SCAN relaxation of the defect in the perfect supercell, with a search for lower electronic states, in our DFT code, 8 runs (576 atoms): 62 to 232 s each on one H200.", "r²SCAN relaxation of the defect in the perfect supercell, with a search for lower electronic states, in our DFT code, 2 runs (576 atoms): 76 to 87 s each on one H100.", "HSE06 single point of the defect in the perfect supercell, with a search for lower electronic states, in our DFT code (576 atoms): 170 s on one H100.", "HSE06 single point of the host alone in the perfect supercell, with a search for lower electronic states, in our DFT code (576 atoms): 135 s on one H200.", "HSE06 single point of the defect in the perfect supercell, with a search for lower electronic states, in our DFT code (576 atoms): 150 s on one H200.", "dielectric-dependent r²SCAN hybrid single point of the defect in the perfect supercell, with a search for lower electronic states, in our DFT code (576 atoms): 238 s on one H100.", "dielectric-dependent r²SCAN hybrid single point of the host alone in the perfect supercell, with a search for lower electronic states, in our DFT code (576 atoms): 201 s on one H200."]}